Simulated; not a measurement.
{"formula": "Y6Pd13Al4", "space_group": "Im-3m", "property": "electric field gradients and quadrupole couplings", "method": {"name": "r²SCAN", "program": "our DFT code", "known_error": "In our tests on 74 crystals, 83 quadrupole couplings of various elements lay typically 10% from the measured ones, and within 25% four times in five, though small ones can be far off."}, "notes": ["The gradients are for atoms at rest. Vzz is the tensor's principal value of largest size. A coupling is the size of eQVzz/h, for the isotope's tabulated quadrupole moment Q (Stone, IAEA, INDC(NDS)-0833, 2021). A site's number counts its element's sites in the structure's order."], "caution": "Some of these results are doubtful; see the notes after them.", "values": {"sites": {"Y": {"Vzz_1e21_V_per_m2": 2.81, "asymmetry": 0.0}, "Pd1": {"Vzz_1e21_V_per_m2": 0.0}, "Pd2": {"Vzz_1e21_V_per_m2": 11.4, "asymmetry": 0.7, "isotope": "105Pd", "quadrupole_coupling_size_MHz": 182, "highest_NQR_line_MHz": 50.6}, "Al": {"Vzz_1e21_V_per_m2": 3.34, "asymmetry": 0.0, "Vzz_axis": "along ⟨111⟩", "isotope": "27Al", "quadrupole_coupling_size_MHz": 11.8, "highest_NQR_line_MHz": 3.55}}}, "structure": {"cell": {"a": 9.478}, "sites": [["Y", "12e", 0.3007, 0, 0], ["Pd", "2a", 0, 0, 0], ["Pd", "24h", 0, 0.3241, 0.3241], ["Al", "8c", 0.25, 0.25, 0.25]], "relaxed_in": "r²SCAN", "starting_structure": "a guess, made by putting other elements into another crystal's structure, and relaxing or resizing it with learned potentials"}, "ground_state": {"method": "r²SCAN", "program": "our DFT code", "energy_above_hull_meV_per_atom": 0, "magnetic_order": "none"}, "notes_on_the_results": {"notes": ["Among the atoms of Al, Vzz lies along 4 different directions.", "By Löwdin's projections, Al's p orbital along the axis of Vzz holds 0.71 electrons, and the two across it 0.80 each on average. These counts move charge from anions to cations, so they compare only between sites with like neighbours, and to about 0.03 electron. In our tests an imbalance of under 0.2 electron followed the gradient poorly.", "The gradient at Pd2 is what is left of large parts that cancel. In our repeats of gradients over 0.3 × 10²¹ V/m² that passed our other checks, our DFT code's and VASP's sizes differed by over a quarter at 3 of 36 sites of Pd and 12 of 55 of Pt.", "At Y and Pd2, a coarser mesh of k-points may change the gradient by up to a quarter, or by 0.04 × 10²¹ V/m² where it is small."]}, "run_times": {"this_property": ["Our DFT code, r²SCAN single point with electric field gradients (23 atoms, 8×8×8 k-mesh): 16 s on 16 vCPUs (Intel Xeon).", "Our DFT code, r²SCAN single point with electric field gradients (23 atoms, 6×6×6 k-mesh): 33 s on 4 vCPUs (Intel Xeon).", "Our DFT code, r²SCAN single point (23 atoms, 6×6×6 k-mesh): 33 s on 4 vCPUs (Intel Xeon).", "Together these used 8.7 vCPU-minutes."]}}